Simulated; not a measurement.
{"pair": "Cl–Ga", "atomic_numbers": [17, 31], "series": ["Short-range repulsion between Cl and another atom", "Short-range repulsion between Ga and another atom"], "about": "The energy of two neutral atoms as they're pushed together, over that of the separate atoms in the same method. It sets how an ion scatters and slows in plasma etching, sputtering and implantation. Each value is that of the lowest electronic state found with the nuclei at rest. A real collision can be too fast to stay in that state, and can eject electrons, and in a solid the neighbours change the last few eV.", "method": "All-electron calculations in PySCF, spin-unrestricted, with scalar relativity (spin-free X2C), Gaussian nuclei, density fitting and no spin–orbit coupling. The basis is Dyall's uncontracted all-electron triple-zeta one, to which we added even-tempered diffuse functions, and d and f functions in its gaps. It has no counterpoise correction. Of the functionals, r²SCAN is the main one, and only ωB97M-V has a term for dispersion.", "search": "At each distance r²SCAN searched the spins and the numbers of filled σ, π, δ and φ orbitals, in the like double-zeta basis, with real orbitals and the symmetry C2v. It moved one electron at a time, tried the neighbouring distances' configurations and orbitals, and tried opposite spins on the two atoms. The other methods ranked up to twelve of its configurations within 2 eV of its lowest, in that basis. Its own lowest few and each of theirs were then run in the triple-zeta basis, where each method gives its lowest. They all start from r²SCAN's orbitals, so they can miss a state that it puts higher or lacks, as where Hartree–Fock would part the two spins further, or slide into another of the same symmetry. No solution's stability was tested, so one may be a saddle point, and too high. For each free atom, up to eight within 2 eV were run in every method. A d-block atom was also run from every high-spin filling of its s and d orbitals, and of their hybrids. Under about 100 eV, Hartree–Fock then made a like search of its own for the pair, and gives the lower of its two results. MP2 and CCSD(T) weren't run on that search's states.", "correlated_methods": "CCSD(T) is unrestricted MP2 in the triple-zeta basis, plus the difference between CCSD(T) and MP2 in the double-zeta one, without its highest empty orbitals. For the pair it's the lowest over the configurations that are lowest in r²SCAN, ωB97M-V or MP2. A run with an amplitude over 0.6 has broken down, and isn't counted, for the pair or for an atom. CCSD(T) also needs the same Hartree–Fock determinant in both bases. So under 100 eV it isn't given where a jump in the difference between their MP2 correlation energies suggests otherwise, as at about 0.2% of points. MP2 and CCSD(T) correlate the outer 36 of the 48 electrons, and are given only at distances where a gap still lies between those and the rest. In MP2 tests of four heavy pairs that freeze shallow shells, that raised the repulsion by up to 4% at 20 to 110 eV, and by up to 16% at a few eV.", "formulas": "ZBL, Kr–C and Molière aren't calculations of this pair. They're the general screened Coulomb formulas that simulators of sputtering and implantation use, with the last two on Firsov's screening length, as in SDTrimSP's manual (Mutzke et al., report IPP 2019-02).", "numerical_checks": "A sample of 89 pairs was searched again, about twice as widely. Atoms with open d shells are the hardest to search, and there is one such atom in 39 of those pairs, and two in 14. Of the sample's 1845 distances, the second search was over 0.05 eV lower at 5 (at worst by 0.08 eV, for Mg–La at 2.2 Å, or 4% of its energy of 2.11 eV), and the first at 4 (at worst by 0.12 eV, for Br–Zr at 2 Å, or 7.1% of its energy of -1.67 eV). At 24 test geometries of 12 pairs, a much finer grid, exact integrals on the same density, and dropping fewer nearly dependent functions each moved r²SCAN's repulsion by at most 0.004 eV, and at most 0.7%.", "lab_check": "This sort of pair hasn't been checked against measurements, which we have only for pairs of noble gases. Pairs of noble gases missed our check against 26 curves of 14 pairs, which were fitted to the scattering of fast beams between 1954 and 1974, and mostly come from one review (Leonas, Sov. Phys. Usp. 15, 266 (1973)). At the middles of those curves, from 0.4 to 78 eV, r²SCAN's closest approach is off by a mean 5.4% (the mark was 5%, the signed mean is +3.7% and the worst 13%), CCSD(T)'s by 5.4% and the ZBL formula's by 9.7%. In its changes between pairs, of a mean 0.61 Å, r²SCAN is off by 21% (the mark was a third), with the right sign in 219 of the 222 over 0.1 Å.", "free_atoms_in_r²SCAN": {"Cl": {"spin": 1, "highest_filled_level_eV": -8.44}, "Ga": {"spin": 1, "highest_filled_level_eV": -3.18}}, "energies_eV": [{"distance_Å": 0.2, "r²SCAN": 9906.5, "LDA": 9887.8, "PBE0": 9902.6, "ωB97M-V": 9907.4, "Hartree–Fock": 9913.6, "MP2": 9909.6, "CCSD(T)": 9909.3, "ZBL": 9693.3, "Kr–C": 9757.8, "Molière": 9453.3}, {"distance_Å": 0.25, "r²SCAN": 6137.2, "LDA": 6121.0, "PBE0": 6134.8, "ωB97M-V": 6138.7, "Hartree–Fock": 6147.1, "MP2": 6140.5, "CCSD(T)": 6140.9, "ZBL": 6008.3, "Kr–C": 6119.8, "Molière": 6040.8}, {"distance_Å": 0.3, "r²SCAN": 3954.3, "LDA": 3941.6, "PBE0": 3952.4, "ωB97M-V": 3955.7, "Hartree–Fock": 3960.7, "MP2": 3956.1, "CCSD(T)": 3956.0, "ZBL": 3939.6, "Kr–C": 4060.6, "Molière": 4120.5}, {"distance_Å": 0.35, "r²SCAN": 2668.5, "LDA": 2657.9, "PBE0": 2666.9, "ωB97M-V": 2669.9, "Hartree–Fock": 2672.6, "MP2": 2669.8, "CCSD(T)": 2669.4, "ZBL": 2693.1, "Kr–C": 2803.5, "Molière": 2942.6}, {"distance_Å": 0.4, "r²SCAN": 1882.7, "LDA": 1874.0, "PBE0": 1881.4, "ωB97M-V": 1884.1, "Hartree–Fock": 1886.0, "MP2": 1883.8, "CCSD(T)": 1883.5, "ZBL": 1901.9, "Kr–C": 1994.7, "Molière": 2171.8}, {"distance_Å": 0.45, "r²SCAN": 1378.4, "LDA": 1370.9, "PBE0": 1377.5, "ωB97M-V": 1379.8, "Hartree–Fock": 1382.0, "MP2": 1379.7, "CCSD(T)": 1379.5, "ZBL": 1378.9, "Kr–C": 1453.6, "Molière": 1642.1}, {"distance_Å": 0.5, "r²SCAN": 1028.5, "LDA": 1021.8, "PBE0": 1028.2, "ωB97M-V": 1030.1, "Hartree–Fock": 1033.7, "MP2": 1030.0, "CCSD(T)": 1030.3, "ZBL": 1021.5, "Kr–C": 1080.3, "Molière": 1264.2}, {"distance_Å": 0.6, "r²SCAN": 561.6, "LDA": 557.1, "PBE0": 561.7, "ωB97M-V": 562.9, "Hartree–Fock": 564.7, "MP2": 562.0, "CCSD(T)": 562.3, "ZBL": 590.1, "Kr–C": 626.0, "Molière": 778.5}, {"distance_Å": 0.7, "r²SCAN": 316.0, "LDA": 312.4, "PBE0": 316.1, "ωB97M-V": 316.7, "Hartree–Fock": 318.5, "MP2": 315.7, "CCSD(T)": 316.0, "ZBL": 359.0, "Kr–C": 381.4, "Molière": 496.4}, {"distance_Å": 0.8, "r²SCAN": 189.4, "LDA": 186.6, "PBE0": 189.7, "ωB97M-V": 190.1, "Hartree–Fock": 191.9, "MP2": 189.1, "CCSD(T)": 189.6, "ZBL": 227.0, "Kr–C": 241.5, "Molière": 324.0}, {"distance_Å": 0.9, "r²SCAN": 119.6, "LDA": 117.2, "PBE0": 119.9, "ωB97M-V": 120.2, "Hartree–Fock": 122.3, "MP2": 119.4, "CCSD(T)": 119.9, "ZBL": 147.9, "Kr–C": 157.5, "Molière": 215.1}, {"distance_Å": 1.0, "r²SCAN": 77.51, "LDA": 75.45, "PBE0": 77.85, "ωB97M-V": 78.08, "Hartree–Fock": 80.41, "MP2": 77.35, "CCSD(T)": 77.93, "ZBL": 98.66, "Kr–C": 105.1, "Molière": 144.6}, {"distance_Å": 1.1, "r²SCAN": 50.1, "LDA": 48.26, "PBE0": 50.43, "ωB97M-V": 50.59, "Hartree–Fock": 53.05, "MP2": 49.94, "CCSD(T)": 50.58, "ZBL": 67.17, "Kr–C": 71.46, "Molière": 98.27}, {"distance_Å": 1.2, "r²SCAN": 31.5, "LDA": 29.86, "PBE0": 31.81, "ωB97M-V": 31.93, "Hartree–Fock": 34.35, "MP2": 31.33, "CCSD(T)": 31.97, "ZBL": 46.55, "Kr–C": 49.27, "Molière": 67.33}, {"distance_Å": 1.3, "r²SCAN": 18.81, "LDA": 17.37, "PBE0": 19.09, "ωB97M-V": 19.17, "Hartree–Fock": 21.41, "MP2": 18.64, "CCSD(T)": 19.23, "ZBL": 32.76, "Kr–C": 34.35, "Molière": 46.45}, {"distance_Å": 1.4, "r²SCAN": 10.24, "LDA": 8.984, "PBE0": 10.49, "ωB97M-V": 10.53, "Hartree–Fock": 12.55, "MP2": 10.08, "CCSD(T)": 10.59, "ZBL": 23.4, "Kr–C": 24.17, "Molière": 32.24}, {"distance_Å": 1.5, "r²SCAN": 4.531, "LDA": 3.434, "PBE0": 4.751, "ωB97M-V": 4.759, "Hartree–Fock": 6.572, "MP2": 4.388, "CCSD(T)": 4.824, "ZBL": 16.93, "Kr–C": 17.13, "Molière": 22.49}, {"distance_Å": 1.6, "r²SCAN": 0.79, "LDA": -0.182, "PBE0": 0.981, "ωB97M-V": 0.965, "Hartree–Fock": 2.607, "MP2": 0.663, "CCSD(T)": 1.035, "ZBL": 12.4, "Kr–C": 12.22, "Molière": 15.76}, {"distance_Å": 1.8, "r²SCAN": -3.14, "LDA": -3.94, "PBE0": -2.992, "ωB97M-V": -3.035, "Hartree–Fock": -1.612, "MP2": -3.229, "CCSD(T)": -2.947, "ZBL": 6.879, "Kr–C": 6.302, "Molière": 7.828}, {"distance_Å": 2.0, "r²SCAN": -4.577, "LDA": -5.281, "PBE0": -4.458, "ωB97M-V": -4.51, "Hartree–Fock": -3.191, "MP2": -4.634, "CCSD(T)": -4.401, "ZBL": 3.965, "Kr–C": 3.3, "Molière": 3.936}], "closest_approach": {"about": "The turning point of a head-on collision with that energy in the centre-of-mass frame, by interpolating each method's energies.", "values": [{"energy_eV": 1, "distance_Å": {"r²SCAN": 1.593, "LDA": 1.562, "PBE0": 1.599, "ωB97M-V": 1.599, "Hartree–Fock": 1.657, "MP2": 1.589, "CCSD(T)": 1.601, "ZBL": 2.554, "Kr–C": 2.378, "Molière": 2.407}, "formulas'_errors_in_%_of_r²SCAN's_distance": {"ZBL": 60.3, "Kr–C": 49.3, "Molière": 51.1}, "of_the_methods_but_Hartree–Fock": {"spread_in_%_of_r²SCAN's_distance": 2.5, "against_ZBL": "all stop the atoms closer together"}}, {"energy_eV": 3, "distance_Å": {"r²SCAN": 1.536, "LDA": 1.51, "PBE0": 1.541, "ωB97M-V": 1.541, "Hartree–Fock": 1.588, "MP2": 1.532, "CCSD(T)": 1.543, "ZBL": 2.106, "Kr–C": 2.03, "Molière": 2.08}, "formulas'_errors_in_%_of_r²SCAN's_distance": {"ZBL": 37.1, "Kr–C": 32.2, "Molière": 35.4}, "of_the_methods_but_Hartree–Fock": {"spread_in_%_of_r²SCAN's_distance": 2.1, "against_ZBL": "all stop the atoms closer together"}}, {"energy_eV": 10, "distance_Å": {"r²SCAN": 1.403, "LDA": 1.385, "PBE0": 1.407, "ωB97M-V": 1.408, "Hartree–Fock": 1.438, "MP2": 1.401, "CCSD(T)": 1.409, "ZBL": 1.671, "Kr–C": 1.66, "Molière": 1.73}, "formulas'_errors_in_%_of_r²SCAN's_distance": {"ZBL": 19.1, "Kr–C": 18.3, "Molière": 23.2}, "of_the_methods_but_Hartree–Fock": {"spread_in_%_of_r²SCAN's_distance": 1.7, "against_ZBL": "all stop the atoms closer together"}}, {"energy_eV": 30, "distance_Å": {"r²SCAN": 1.21, "LDA": 1.199, "PBE0": 1.212, "ωB97M-V": 1.213, "Hartree–Fock": 1.23, "MP2": 1.209, "CCSD(T)": 1.213, "ZBL": 1.326, "Kr–C": 1.338, "Molière": 1.42}, "formulas'_errors_in_%_of_r²SCAN's_distance": {"ZBL": 9.6, "Kr–C": 10.6, "Molière": 17.3}, "of_the_methods_but_Hartree–Fock": {"spread_in_%_of_r²SCAN's_distance": 1.2, "against_ZBL": "all stop the atoms closer together"}}, {"energy_eV": 100, "distance_Å": {"r²SCAN": 0.941, "LDA": 0.936, "PBE0": 0.942, "ωB97M-V": 0.942, "Hartree–Fock": 0.948, "MP2": 0.94, "CCSD(T)": 0.942, "ZBL": 0.997, "Kr–C": 1.013, "Molière": 1.095}, "formulas'_errors_in_%_of_r²SCAN's_distance": {"ZBL": 5.9, "Kr–C": 7.6, "Molière": 16.4}, "of_the_methods_but_Hartree–Fock": {"spread_in_%_of_r²SCAN's_distance": 0.7, "against_ZBL": "all stop the atoms closer together"}}, {"energy_eV": 300, "distance_Å": {"r²SCAN": 0.71, "LDA": 0.708, "PBE0": 0.71, "ωB97M-V": 0.71, "Hartree–Fock": 0.711, "MP2": 0.709, "CCSD(T)": 0.71, "ZBL": 0.738, "Kr–C": 0.752, "Molière": 0.818}, "formulas'_errors_in_%_of_r²SCAN's_distance": {"ZBL": 4.0, "Kr–C": 5.9, "Molière": 15.3}, "of_the_methods_but_Hartree–Fock": {"spread_in_%_of_r²SCAN's_distance": 0.4, "against_ZBL": "all stop the atoms closer together"}}, {"energy_eV": 1000, "distance_Å": {"r²SCAN": 0.505, "LDA": 0.504, "PBE0": 0.505, "ωB97M-V": 0.505, "Hartree–Fock": 0.506, "MP2": 0.505, "CCSD(T)": 0.505, "ZBL": 0.504, "Kr–C": 0.514, "Molière": 0.547}, "formulas'_errors_in_%_of_r²SCAN's_distance": {"ZBL": -0.2, "Kr–C": 1.8, "Molière": 8.4}, "of_the_methods_but_Hartree–Fock": {"spread_in_%_of_r²SCAN's_distance": 0.3, "against_ZBL": "they disagree on the sign"}}, {"energy_eV": 3000, "distance_Å": {"r²SCAN": 0.3345, "LDA": 0.334, "PBE0": 0.3344, "ωB97M-V": 0.3345, "Hartree–Fock": 0.3347, "MP2": 0.3345, "CCSD(T)": 0.3345, "ZBL": 0.3353, "Kr–C": 0.3405, "Molière": 0.347}, "formulas'_errors_in_%_of_r²SCAN's_distance": {"ZBL": 0.3, "Kr–C": 1.8, "Molière": 3.7}, "of_the_methods_but_Hartree–Fock": {"spread_in_%_of_r²SCAN's_distance": 0.2, "against_ZBL": "all stop the atoms closer together"}}]}, "momentum_transfer_cross_section": {"about": "The classical scattering integral of 1 − cos θ over the impact area, at that energy in the centre-of-mass frame, by our own quadrature. A calculated curve counts only where it's positive, so the pair's attraction is left out. The nuclear stopping is the energy that the moving atom loses to one at rest, integrated over the impact area, and so is that area times half its loss in a head-on collision. It's for the elements' mean masses, and leaves out electronic stopping.", "values": [{"energy_eV": 100, "area_Å²": {"r²SCAN": 3.34, "LDA": 3.3, "PBE0": 3.35, "ωB97M-V": 3.36, "Hartree–Fock": 3.41, "MP2": 3.34, "CCSD(T)": 3.35, "ZBL": 3.73, "Kr–C": 3.85, "Molière": 4.45}, "formulas'_errors_in_%_of_r²SCAN's_area": {"ZBL": 11.5, "Kr–C": 15.1, "Molière": 33.0}, "nuclear_stopping": {"Cl on Ga": {"energy_in_the_laboratory_eV": 151, "eV_Å²": {"r²SCAN": 225.0, "ZBL": 251.0}}, "Ga on Cl": {"energy_in_the_laboratory_eV": 297, "eV_Å²": {"r²SCAN": 443.0, "ZBL": 494.0}}}}, {"energy_eV": 300, "area_Å²": {"r²SCAN": 1.94, "LDA": 1.93, "PBE0": 1.94, "ωB97M-V": 1.95, "Hartree–Fock": 1.95, "MP2": 1.94, "CCSD(T)": 1.94, "ZBL": 2.12, "Kr–C": 2.2, "Molière": 2.6}, "formulas'_errors_in_%_of_r²SCAN's_area": {"ZBL": 9.1, "Kr–C": 13.1, "Molière": 34.0}, "nuclear_stopping": {"Cl on Ga": {"energy_in_the_laboratory_eV": 453, "eV_Å²": {"r²SCAN": 393.0, "ZBL": 428.0}}, "Ga on Cl": {"energy_in_the_laboratory_eV": 890, "eV_Å²": {"r²SCAN": 772.0, "ZBL": 842.0}}}}, {"energy_eV": 1000, "area_Å²": {"r²SCAN": 1.01, "LDA": 1.0, "PBE0": 1.01, "ωB97M-V": 1.01, "Hartree–Fock": 1.01, "MP2": 1.01, "CCSD(T)": 1.01, "ZBL": 1.03, "Kr–C": 1.07, "Molière": 1.25}, "formulas'_errors_in_%_of_r²SCAN's_area": {"ZBL": 2.5, "Kr–C": 6.5, "Molière": 24.3}, "nuclear_stopping": {"Cl on Ga": {"energy_in_the_laboratory_eV": 1508, "eV_Å²": {"r²SCAN": 679.0, "ZBL": 696.0}}, "Ga on Cl": {"energy_in_the_laboratory_eV": 2967, "eV_Å²": {"r²SCAN": 1340.0, "ZBL": 1370.0}}}}, {"energy_eV": 3000, "area_Å²": {"r²SCAN": 0.482, "LDA": 0.481, "PBE0": 0.482, "ωB97M-V": 0.482, "Hartree–Fock": 0.483, "MP2": 0.482, "CCSD(T)": 0.482, "ZBL": 0.483, "Kr–C": 0.501, "Molière": 0.546}, "formulas'_errors_in_%_of_r²SCAN's_area": {"ZBL": 0.2, "Kr–C": 3.9, "Molière": 13.3}, "nuclear_stopping": {"Cl on Ga": {"energy_in_the_laboratory_eV": 4525, "eV_Å²": {"r²SCAN": 975.0, "ZBL": 977.0}}, "Ga on Cl": {"energy_in_the_laboratory_eV": 8900, "eV_Å²": {"r²SCAN": 1920.0, "ZBL": 1920.0}}}}]}, "electronic_states": {"about": "In r²SCAN. The screening is the energy as a share of the bare nuclei's repulsion. The spin is the excess of electrons with one spin over those with the other, or 2S. Where S² is well over S(S + 1), the determinant mixes several spin states, and its spin needn't be the true ground state's. Other methods' spins are given where their lowest configuration's differs. A dipole is positive if the second atom's end is. The next configuration's energy is over the lowest's, and is given only where one that was run lies within 1 eV. It has to differ in its numbers of σ, π, δ or φ electrons, or of doubly filled orbitals.", "values": [{"distance_Å": 0.2, "screening": 0.261, "electrons": "21 σ, 20 π, 7 δ", "spin": 2, "S²": 2.01, "highest_filled_level_eV": -4.08, "dipole_D": 0.17, "starts_tried": 18}, {"distance_Å": 0.25, "screening": 0.202, "electrons": "20 σ, 24 π, 4 δ", "spin": 0, "S²": 0.0, "highest_filled_level_eV": -2.85, "dipole_D": -5.72, "spin_in_other_methods": {"Hartree–Fock": 2}, "next_configuration_eV": 0.62, "starts_tried": 13}, {"distance_Å": 0.3, "screening": 0.156, "electrons": "20 σ, 24 π, 4 δ", "spin": 0, "S²": 0.0, "highest_filled_level_eV": -4.2, "dipole_D": -5.65, "starts_tried": 10}, {"distance_Å": 0.35, "screening": 0.123, "electrons": "20 σ, 24 π, 4 δ", "spin": 0, "S²": 0.0, "highest_filled_level_eV": -3.85, "dipole_D": -5.85, "spin_in_other_methods": {"Hartree–Fock": 2}, "next_configuration_eV": 0.1, "starts_tried": 16}, {"distance_Å": 0.4, "screening": 0.0992, "electrons": "22 σ, 22 π, 4 δ", "spin": 2, "S²": 2.02, "highest_filled_level_eV": -3.64, "dipole_D": -2.39, "next_configuration_eV": 0.44, "starts_tried": 21}, {"distance_Å": 0.45, "screening": 0.0817, "electrons": "22 σ, 22 π, 4 δ", "spin": 2, "S²": 2.01, "highest_filled_level_eV": -3.83, "dipole_D": -3.42, "starts_tried": 17}, {"distance_Å": 0.5, "screening": 0.0678, "electrons": "22 σ, 22 π, 4 δ", "spin": 2, "S²": 2.01, "highest_filled_level_eV": -2.89, "dipole_D": -4.51, "starts_tried": 17}, {"distance_Å": 0.6, "screening": 0.0444, "electrons": "23 σ, 21 π, 4 δ", "spin": 2, "S²": 2.0, "highest_filled_level_eV": -2.59, "dipole_D": -0.93, "next_configuration_eV": 0.53, "starts_tried": 17}, {"distance_Å": 0.7, "screening": 0.0291, "electrons": "24 σ, 20 π, 4 δ", "spin": 0, "S²": 0.0, "highest_filled_level_eV": -3.1, "dipole_D": 0.03, "starts_tried": 9}, {"distance_Å": 0.8, "screening": 0.02, "electrons": "24 σ, 20 π, 4 δ", "spin": 0, "S²": 0.0, "highest_filled_level_eV": -3.66, "dipole_D": -0.65, "starts_tried": 8}, {"distance_Å": 0.9, "screening": 0.0142, "electrons": "24 σ, 20 π, 4 δ", "spin": 0, "S²": 0.0, "highest_filled_level_eV": -3.98, "dipole_D": -1.28, "starts_tried": 7}, {"distance_Å": 1.0, "screening": 0.0102, "electrons": "24 σ, 20 π, 4 δ", "spin": 0, "S²": 0.0, "highest_filled_level_eV": -4.21, "dipole_D": -1.83, "starts_tried": 7}, {"distance_Å": 1.1, "screening": 0.00726, "electrons": "24 σ, 20 π, 4 δ", "spin": 0, "S²": 0.0, "highest_filled_level_eV": -4.4, "dipole_D": -2.24, "starts_tried": 7}, {"distance_Å": 1.2, "screening": 0.00498, "electrons": "24 σ, 20 π, 4 δ", "spin": 0, "S²": 0.0, "highest_filled_level_eV": -4.59, "dipole_D": -2.47, "starts_tried": 7}, {"distance_Å": 1.3, "screening": 0.00322, "electrons": "24 σ, 20 π, 4 δ", "spin": 0, "S²": 0.0, "highest_filled_level_eV": -4.79, "dipole_D": -2.49, "starts_tried": 7}, {"distance_Å": 1.4, "screening": 0.00189, "electrons": "24 σ, 20 π, 4 δ", "spin": 0, "S²": 0.0, "highest_filled_level_eV": -5.0, "dipole_D": -2.34, "starts_tried": 7}, {"distance_Å": 1.5, "screening": 0.000896, "electrons": "24 σ, 20 π, 4 δ", "spin": 0, "S²": 0.0, "highest_filled_level_eV": -5.22, "dipole_D": -2.03, "starts_tried": 6}, {"distance_Å": 1.6, "screening": 0.000166, "electrons": "24 σ, 20 π, 4 δ", "spin": 0, "S²": 0.0, "highest_filled_level_eV": -5.46, "dipole_D": -1.6, "starts_tried": 6}, {"distance_Å": 1.8, "screening": -0.000745, "electrons": "24 σ, 20 π, 4 δ", "spin": 0, "S²": 0.0, "highest_filled_level_eV": -5.97, "dipole_D": -0.47, "starts_tried": 5}, {"distance_Å": 2.0, "screening": -0.00121, "electrons": "24 σ, 20 π, 4 δ", "spin": 0, "S²": 0.0, "highest_filled_level_eV": -6.47, "dipole_D": 0.87, "starts_tried": 5}]}, "convergence_with_the_basis": [{"distance_Å": 0.35, "r²SCAN_eV": {"double_zeta": 2697.8, "triple_zeta": 2668.5, "quadruple_zeta": 2665.9}, "triple_over_quadruple_in_%": 0.1}, {"distance_Å": 0.7, "r²SCAN_eV": {"double_zeta": 319.6, "triple_zeta": 316.0, "quadruple_zeta": 315.7}, "triple_over_quadruple_in_%": 0.1}, {"distance_Å": 1.2, "r²SCAN_eV": {"double_zeta": 31.95, "triple_zeta": 31.5, "quadruple_zeta": 31.38}, "triple_over_quadruple_in_%": 0.4}, {"distance_Å": 1.5, "r²SCAN_eV": {"double_zeta": 4.663, "triple_zeta": 4.531, "quadruple_zeta": 4.502}, "triple_over_quadruple_in_%": 0.6}], "against_VASP": {"about": "How close VASP's PAW files can come. These are other runs than those above: r²SCAN without spin and with Fermi smearing of 0.3 eV, for the pair and its atoms, so that both codes treat spin and occupations alike. The values are free energies. VASP had its PBE-made files, a cubic box of 11 Å and the stated cutoff. Its error is against PySCF with all electrons, and includes those of its frozen cores, its overlapping spheres, its cutoff and its box, and that of PySCF's basis. The box's reached 3.5% in tests with Cs, at 3 eV. VASP's error is given as a percentage only where the all-electron repulsion is over 3 eV. A null is a run that didn't converge or finish, as VASP's may not where its spheres overlap far.", "values": [{"distance_Å": 0.8, "all_electrons_eV": 189.8, "VASP_eV": {"Cl and Ga at 400 eV": 167.4, "Cl and Ga_d at 400 eV": 213.1, "Cl_h and Ga_sv_GW at 900 eV": 160.6}, "error_in_%": {"Cl and Ga at 400 eV": -11.8, "Cl and Ga_d at 400 eV": 12.3, "Cl_h and Ga_sv_GW at 900 eV": -15.4}}, {"distance_Å": 0.9, "all_electrons_eV": 120.0, "VASP_eV": {"Cl and Ga at 400 eV": 124.4, "Cl and Ga_d at 400 eV": 138.5, "Cl_h and Ga_sv_GW at 900 eV": 106.5}, "error_in_%": {"Cl and Ga at 400 eV": 3.6, "Cl and Ga_d at 400 eV": 15.4, "Cl_h and Ga_sv_GW at 900 eV": -11.3}}, {"distance_Å": 1.0, "all_electrons_eV": 77.92, "VASP_eV": {"Cl and Ga at 400 eV": 89.92, "Cl and Ga_d at 400 eV": 89.74, "Cl_h and Ga_sv_GW at 900 eV": 72.99}, "error_in_%": {"Cl and Ga at 400 eV": 15.4, "Cl and Ga_d at 400 eV": 15.2, "Cl_h and Ga_sv_GW at 900 eV": -6.3}}, {"distance_Å": 1.1, "all_electrons_eV": 50.51, "VASP_eV": {"Cl and Ga at 400 eV": 62.55, "Cl and Ga_d at 400 eV": 57.02, "Cl_h and Ga_sv_GW at 900 eV": 49.41}, "error_in_%": {"Cl and Ga at 400 eV": 23.8, "Cl and Ga_d at 400 eV": 12.9, "Cl_h and Ga_sv_GW at 900 eV": -2.2}}, {"distance_Å": 1.2, "all_electrons_eV": 31.91, "VASP_eV": {"Cl and Ga at 400 eV": 41.42, "Cl and Ga_d at 400 eV": 35.02, "Cl_h and Ga_sv_GW at 900 eV": 31.93}, "error_in_%": {"Cl and Ga at 400 eV": 29.8, "Cl and Ga_d at 400 eV": 9.7, "Cl_h and Ga_sv_GW at 900 eV": 0.0}}, {"distance_Å": 1.3, "all_electrons_eV": 19.22, "VASP_eV": {"Cl and Ga at 400 eV": 25.76, "Cl and Ga_d at 400 eV": 20.5, "Cl_h and Ga_sv_GW at 900 eV": 19.3}, "error_in_%": {"Cl and Ga at 400 eV": 34.0, "Cl and Ga_d at 400 eV": 6.7, "Cl_h and Ga_sv_GW at 900 eV": 0.4}}, {"distance_Å": 1.4, "all_electrons_eV": 10.65, "VASP_eV": {"Cl and Ga at 400 eV": 14.7, "Cl and Ga_d at 400 eV": 11.11, "Cl_h and Ga_sv_GW at 900 eV": 10.63}, "error_in_%": {"Cl and Ga at 400 eV": 38.0, "Cl and Ga_d at 400 eV": 4.4, "Cl_h and Ga_sv_GW at 900 eV": -0.2}}, {"distance_Å": 1.5, "all_electrons_eV": 4.945, "VASP_eV": {"Cl and Ga at 400 eV": 7.251, "Cl and Ga_d at 400 eV": 5.105, "Cl_h and Ga_sv_GW at 900 eV": 4.895}, "error_in_%": {"Cl and Ga at 400 eV": 46.6, "Cl and Ga_d at 400 eV": 3.2, "Cl_h and Ga_sv_GW at 900 eV": -1.0}}, {"distance_Å": 1.6, "all_electrons_eV": 1.204, "VASP_eV": {"Cl and Ga at 400 eV": 2.435, "Cl and Ga_d at 400 eV": 1.258, "Cl_h and Ga_sv_GW at 900 eV": 1.166}}, {"distance_Å": 1.8, "all_electrons_eV": -2.725, "VASP_eV": {"Cl and Ga at 400 eV": -2.417, "Cl and Ga_d at 400 eV": -2.715, "Cl_h and Ga_sv_GW at 900 eV": -2.74}}, {"distance_Å": 2.0, "all_electrons_eV": -4.162, "VASP_eV": {"Cl and Ga at 400 eV": -4.11, "Cl and Ga_d at 400 eV": -4.155, "Cl_h and Ga_sv_GW at 900 eV": -4.17}}]}, "run_times": ["a free atom's levels in PySCF, in r²SCAN and then Hartree–Fock, to choose its frozen core, 2 runs (1 atoms): 2 to 3 s each on 16 vCPUs (AMD EPYC).", "all-electron runs of a free atom in PySCF: a search of its configurations in r²SCAN, and then LDA, PBE0, ωB97M-V, Hartree–Fock, MP2 and CCSD(T), 2 runs (1 atoms): 9 to 21 s each on 16 vCPUs (AMD EPYC, Intel Xeon).", "all-electron runs of the pair at each distance in PySCF: a search of its configurations in r²SCAN, and then LDA, PBE0, ωB97M-V, Hartree–Fock, MP2 and CCSD(T) (2 atoms): 1,981 s on 32 vCPUs (AMD EPYC).", "a search of the pair's configurations, in all-electron Hartree–Fock in PySCF (2 atoms): 121 s on 16 vCPUs (AMD EPYC).", "all-electron r²SCAN single points without spin in PySCF, of the pair and its atoms (2 atoms): 50 s on 16 vCPUs (AMD EPYC)."]}